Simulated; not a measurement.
{"material": "amorphous Si₇₄Zr₂₁B₅ oxynitride with 19% N", "family": "silicate glasses and oxynitrides", "design": {"base": "Si", "second": "B", "second_percent": 5, "third": "Zr", "third_percent": 21, "fourth": null, "fourth_percent": 0, "nitrogen": 19}, "nominal_atomic_percent": {"B": 1.78, "N": 12.22, "O": 52.11, "Si": 26.39, "Zr": 7.49}, "method": "One cell of this glass, which learned potentials quenched from the melt and DFT then relaxed. One cell's values scatter about the glass's. Springs kept the hot anions from pairing. So fast a quench leaves more disorder than a real glass has, and the composition may really crystallise or unmix. VASP then calculated the cells in r²SCAN+rVV10 at one k-point, without spin. A cell counts as relaxed if no force is over 0.15 eV/Å. A learned potential proposes how the ions follow a strain or a field, and directions in which it slides are pinned. That can leave one cell's modulus a fifth too high. The moduli are Voigt's averages, an upper bound. Neighbours are counted within 1.32 times the cation's usual distance to its three nearest anions, and their means are over the cations. The mean bond length averages each kind of bond's median. The formation energy is from the elements' crystals and molecules, whose runs had their own cutoff and k-meshes, with no correction. The electrons' responses are plain r²SCAN's. The spectrum is of independent electrons on a finer mesh, with the empty bands raised by HSE06's shift. Tauc's line is fitted where α is 30,000 to 200,000 per cm, and no gap is given where it ends well below the cells' lowest transitions. The index is at 633 nm, from ε∞ in a finite field, with that spectrum's dispersion.", "check_against_measurements": {"summary": "Against measurements on dense films and bulk glasses of oxides and oxynitrides, this method's mean error, and its root-mean-square error in a change, were: density 1% low and 5% (45 cases); Young's modulus 18% low and 21% (29 cases); index 1% high and 3% (34 cases); dielectric constant κ 3% low and 37% (76 cases); Tauc gap 13% low and 23% (31 cases, and 1 with no value). Over amorphous materials of all sorts, they were 1% high and 2% for 50 bond lengths, and 1% high and 13% for 53 coordination numbers. No formation energy or thermal conductivity was compared.", "properties": {"density": {"bar": "met", "least_change_taken_as_resolved": "12%"}, "Young's modulus": {"bar": "missed, with an error in a change of 21% (23% among films), against a bar of 11% and 64% for predicting no change", "least_change_taken_as_resolved": "26%"}, "refractive index": {"bar": "missed, with an error in a change of 4.1% among films, against a bar of 3.5% and 19% for predicting no change", "least_change_taken_as_resolved": "7%"}, "dielectric constant κ": {"bar": "missed, with an error in a change of 37% (45% among films), against a bar of 15% and 90% for predicting no change", "least_change_taken_as_resolved": "57%"}, "Tauc gap": {"bar": "missed, with an error in a change of 23%, against a bar of 9% and 39% for predicting no change", "least_change_taken_as_resolved": "26%"}, "mean bond length": {"bar": "missed, with an error in a change of 2.7% among films, against a bar of 2% and 22% for predicting no change", "least_change_taken_as_resolved": "4%"}, "mean coordination number": {"bar": "missed, with an error in a change of 13% (15% among films), against a bar of 10% and 69% for predicting no change", "least_change_taken_as_resolved": "17%"}}}, "atoms_in_the_cell": {"B": 2, "N": 12, "O": 51, "Si": 26, "Zr": 7}, "density_g_per_cm3": 2.966, "youngs_modulus_gpa": 92.067, "mean_coordination": 4.171, "mean_bond_length_angstrom": 1.741, "formation_energy_ev_per_atom": -2.627, "static_dielectric_constant": 6.865, "refractive_index": 1.714, "tauc_gap_ev": 4.59, "bulk_modulus_gpa": 66.939, "shear_modulus_gpa": 36.225, "electronic_dielectric_constant": 2.872, "hse06_gap_between_levels_at_gamma_ev": 4.736, "failures": [], "structure_from_the_learned_potential": {"cubic_cell_side_angstrom": 11.007, "positions_angstrom": {"B": [[10.345, 7.845, 4.904], [3.404, 3.216, 9.527]], "N": [[7.482, 7.212, 1.372], [8.771, 0.104, 4.169], [7.504, 2.772, 3.611], [3.237, 3.607, 8.283], [0.584, 9.37, 1.666], [9.181, 8.468, 5.455], [5.752, 2.52, 6.577], [3.502, 9.374, 1.378], [10.75, 6.458, 5.064], [9.135, 9.824, 7.91], [7.101, 5.099, 7.54], [4.13, 5.459, 6.325]], "O": [[10.707, 2.871, 10.554], [8.984, 3.579, 8.708], [10.382, 0.987, 8.855], [8.985, 5.067, 0.016], [1.873, 9.181, 8.826], [0.026, 8.602, 4.011], [3.223, 8.107, 6.798], [4.831, 0.754, 0.61], [2.63, 6.376, 8.547], [1.506, 0.543, 10.253], [2.619, 0.679, 8.007], [7.149, 5.663, 4.612], [7.521, 0.729, 1.868], [6.084, 0.396, 4.04], [8.033, 2.746, 10.977], [3.586, 2.793, 10.701], [7.101, 8.897, 3.625], [8.16, 0.003, 10.07], [2.799, 1.173, 1.847], [3.913, 10.24, 9.871], [8.811, 9.497, 1.374], [10.111, 2.352, 4.383], [8.157, 1.279, 7.333], [5.33, 7.133, 8.06], [4.69, 7.178, 2.776], [1.444, 4.999, 6.696], [5.567, 2.671, 1.593], [7.947, 8.476, 10.107], [5.374, 7.792, 5.409], [5.205, 4.187, 3.774], [10.777, 6.606, 2.368], [6.842, 4.904, 1.754], [9.503, 4.644, 3.484], [6.075, 1.589, 9.112], [9.93, 5.537, 7.446], [8.587, 3.756, 5.952], [4.473, 10.955, 6.324], [10.414, 0.588, 0.68], [3.295, 3.471, 2.101], [3.469, 9.471, 3.864], [2.146, 7.482, 2.796], [6.775, 6.024, 10.05], [10.334, 9.448, 10.28], [2.997, 2.579, 5.159], [0.667, 0.34, 3.931], [7.819, 7.541, 7.803], [0.647, 7.479, 7.324], [1.195, 4.698, 3.655], [7.216, 9.696, 6.044], [6.127, 9.612, 0.507], [10.457, 0.541, 6.262]], "Si": [[4.545, 10.14, 0.367], [10.843, 5.54, 3.615], [10.312, 0.773, 4.655], [7.538, 8.725, 0.664], [7.568, 5.783, 0.478], [8.683, 4.52, 7.42], [7.452, 1.009, 3.421], [8.917, 3.426, 4.36], [3.553, 8.287, 2.627], [3.965, 2.182, 1.246], [2.878, 5.093, 7.51], [0.025, 1.261, 10.327], [8.327, 8.748, 6.911], [4.533, 7.139, 6.62], [8.897, 9.665, 9.565], [0.206, 6.07, 6.637], [2.469, 10.662, 9.231], [9.558, 0.446, 7.588], [9.228, 3.585, 10.332], [0.605, 7.978, 2.599], [6.712, 1.825, 7.706], [10.283, 9.964, 0.823], [2.097, 7.847, 7.958], [6.757, 6.469, 8.469], [6.305, 3.641, 2.67], [8.182, 9.589, 4.623]], "Zr": [[5.206, 9.866, 4.982], [6.051, 4.466, 5.835], [6.589, 6.935, 3.266], [2.012, 10.645, 2.633], [6.912, 1.15, 0.064], [3.757, 1.746, 6.777], [3.045, 4.069, 3.888]]}}, "structure_relaxed_by_dft": {"cubic_cell_side_angstrom": 10.996, "positions_angstrom": {"B": [[10.179, 7.773, 4.777], [3.393, 3.229, 9.534]], "N": [[7.428, 7.205, 1.415], [8.771, 0.091, 4.169], [7.546, 2.762, 3.583], [3.222, 3.626, 8.286], [0.607, 9.368, 1.565], [9.13, 8.403, 5.494], [5.765, 2.544, 6.555], [3.522, 9.298, 1.429], [10.794, 6.48, 4.939], [9.112, 9.822, 7.915], [7.122, 5.094, 7.543], [4.13, 5.448, 6.308]], "O": [[10.709, 2.9, 10.568], [9.09, 3.66, 8.68], [10.37, 1.014, 8.86], [8.978, 5.081, 0.042], [1.856, 9.183, 8.801], [10.526, 8.52, 3.692], [3.262, 8.13, 6.78], [4.81, 0.729, 0.633], [2.607, 6.392, 8.51], [1.497, 0.554, 10.265], [2.607, 0.687, 8.022], [7.193, 5.644, 4.595], [7.51, 0.726, 1.848], [6.095, 0.419, 4.058], [8.003, 2.756, 10.871], [3.589, 2.775, 10.697], [7.084, 8.885, 3.628], [8.108, 0.003, 10.052], [2.767, 1.131, 1.834], [3.881, 10.203, 9.901], [8.804, 9.49, 1.379], [10.141, 2.325, 4.369], [8.15, 1.3, 7.362], [5.307, 7.094, 8.07], [4.564, 7.057, 2.885], [1.441, 5.009, 6.651], [5.567, 2.647, 1.601], [7.933, 8.45, 10.132], [5.424, 7.763, 5.411], [5.244, 4.175, 3.781], [10.928, 6.494, 2.196], [6.84, 4.875, 1.752], [9.56, 4.62, 3.437], [5.986, 1.54, 9.078], [9.912, 5.63, 7.334], [8.622, 3.762, 5.924], [4.586, 10.973, 6.454], [10.372, 0.622, 0.684], [3.304, 3.423, 2.131], [3.575, 9.518, 3.917], [2.034, 7.737, 3.041], [6.75, 6.007, 10.068], [10.302, 9.475, 10.254], [3.025, 2.541, 5.164], [0.656, 0.207, 3.963], [7.77, 7.554, 7.839], [0.679, 7.52, 7.211], [1.262, 4.666, 3.65], [7.224, 9.709, 6.052], [6.116, 9.602, 0.522], [10.444, 0.537, 6.274]], "Si": [[4.527, 10.096, 0.402], [10.912, 5.511, 3.515], [10.309, 0.742, 4.661], [7.518, 8.717, 0.698], [7.55, 5.779, 0.505], [8.716, 4.554, 7.382], [7.469, 0.999, 3.41], [8.957, 3.419, 4.332], [3.546, 8.283, 2.737], [3.954, 2.148, 1.257], [2.866, 5.099, 7.49], [0.022, 1.289, 10.331], [8.303, 8.735, 6.934], [4.547, 7.123, 6.61], [8.852, 9.654, 9.562], [0.227, 6.109, 6.536], [2.453, 10.651, 9.244], [9.547, 0.451, 7.602], [9.234, 3.616, 10.313], [0.515, 7.985, 2.495], [6.674, 1.789, 7.69], [10.258, 9.986, 0.807], [2.1, 7.869, 7.91], [6.742, 6.446, 8.485], [6.328, 3.616, 2.665], [8.194, 9.554, 4.614]], "Zr": [[5.257, 9.896, 5.055], [6.072, 4.467, 5.846], [6.521, 6.923, 3.318], [2.019, 10.57, 2.629], [6.874, 1.16, 0.054], [3.76, 1.757, 6.812], [3.102, 4.055, 3.917]]}}, "run_times": ["melt and quench on the learned potential PET-MAD-S 1.6 (with VASP's single points, to correct its pressure), 6 runs (98 to 101 atoms): 10,072 to 12,239 s each on 4 vCPUs (AMD EPYC).", "r²SCAN+rVV10 relaxation in VASP, 6 runs (98 to 101 atoms): 242 to 952 s each on 16 vCPUs (AMD EPYC, Intel Xeon).", "r²SCAN response to a field in VASP, 4 runs (98 to 101 atoms): 799 to 1,917 s each on 16 vCPUs (AMD EPYC, Intel Xeon).", "r²SCAN+rVV10 force constants in VASP, 4 runs (98 to 101 atoms): 268 to 687 s each on 16 vCPUs (AMD EPYC).", "r²SCAN+rVV10 elastic constants in VASP, 6 runs (98 to 101 atoms): 547 to 1,282 s each on 16 vCPUs (AMD EPYC, Intel Xeon).", "HSE06 levels in VASP, 4 runs (98 to 101 atoms): 141 to 304 s each on 16 vCPUs (AMD EPYC, Intel Xeon).", "r²SCAN optical spectrum in VASP, 4 runs (98 to 101 atoms): 346 to 1,147 s each on 16 vCPUs (AMD EPYC, Intel Xeon)."]}